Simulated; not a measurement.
{"formula": "CeFe4Sb12", "space_group": "Im-3", "property": "Bader charges", "method": {"name": "r²SCAN, with Bader's analysis of the density", "program": "our DFT code", "known_error": "In our tests on over 100 crystals, our DFT code's and VASP's mean charges of an element differed by 0.01 e in the median, and by about 0.3 e at most, in perchlorates, where our DFT code's match a calculation with all the electrons."}, "notes": ["Sites are numbered by element in the order of the structure's list, and are given only where an element's atoms differ by 0.05 e or more.", "A range is over the atoms of one site, which the magnetic order or its distortion makes unlike.", "A Bader charge is not an oxidation state: in a salt it's usually smaller, and in an alloy it also counts how the atoms share the space.", "Our own script averages the atoms' charges, and gives any maximum of the density on a bond between two like atoms of a non-metal or metalloid to those atoms.", "Electrons between the atoms, as in an electride, count as an atom's unless the density has a maximum there.", "The values leave out spin–orbit coupling.", "The remaining notes are on the crystal's structure and ground state.", "r²SCAN leaves the 4f electron of trivalent Ce at the Fermi level, which can make an insulator a metal. A partly filled 4f shell has several states in r²SCAN, and a calculation can end in one that is up to 0.1 eV per atom above the lowest. r²SCAN puts the magnetic metals Cr, Fe and Co too low in energy beside many of their compounds, so one that has been made can seem unstable, most of all where that element is among its competing phases.", "r²SCAN can give a metal moments that are too large, or that the real one lacks, and can choose the wrong order."], "caution": "The crystal's structure or ground state is in some doubt; see the notes after the results.", "values": {"mean_charges_e": {"Ce": 1.47, "Fe": -0.09, "Sb": -0.09}, "charges_of_unlike_sites_e": {"Fe": {"from": -0.11, "to": -0.06}}, "mean_basin_volumes_Å3": {"Ce": 22.0, "Fe": 13.3, "Sb": 25.5}}, "structure": {"cell": {"a": 9.136}, "sites": [["Ce", "2a", 0, 0, 0], ["Fe", "8c", 0.25, 0.25, 0.25], ["Sb", "24g", 0, 0.1617, 0.3356]], "relaxed_in": "r²SCAN", "starting_structure": "a calculated one from the Materials Project"}, "ground_state": {"method": "r²SCAN", "program": "our DFT code", "energy_above_hull_meV_per_atom": 47, "magnetic_order": "ferrimagnetic"}, "notes_on_the_results": {"notes": ["The remaining notes are on the crystal's structure and ground state.", "In its magnetic order, a distortion shifts atoms by up to 0.02 Å, which is averaged out in the structure that is given."]}, "run_times": {"this_property": ["Our DFT code, r²SCAN single point with Bader charges (17 atoms, 256 k-points, spin-polarised): 3.7 min on 32 vCPUs (Intel Xeon)."]}}